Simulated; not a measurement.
{"series": "Exchange of hydroxide, oxide or water for C₆H₆O₂, to give Si(IV) with n × catecholate, at a net charge of −1", "what_changes": "the number of ligands, n", "about": "These values are gathered from the members' own records, and the series may have further members that aren't given here. A pair of members is compared in the methods that have both. The methods disagree on it if two put it in opposite orders, each by more than any stated margin, and it's otherwise too close to tell if one is within that margin. Signs are counted likewise. A percentage is null where the mean size is within the margin. Agreement between methods doesn't show that they're right.", "quantities": [{"quantity": "log₁₀ K of exchange, with 12 outer waters", "methods_and_checks": ["Single points in def2-TZVPD and SMD water, with any CCSD(T) in a local approximation (DLPNO) and near its basis limit, on B3LYP-D4's structures and vibrations of the lowest forms that a learned potential proposed, at 25 °C. Any CCSD(T) has ωB97M-V's outer waters. All methods share their arrangements, which scatter by about 6 kJ/mol a solute, so small differences between members may be chance. We found too few measured constants of this sort to check it. As a rough guide, this is the check of our binding constants. Against 553 binding constants that were measured, or follow from measured constants, ωB97M-V's values with 12 outer waters were 2.5 powers of ten off on average (50% of their mean size), with a mean error of +1.8."], "members": [{"member": "n = 1", "note": "[SiO(OH)₃]⁻ + C₆H₆O₂ ⇌ [Si(C₆H₄O₂)(OH)₃]⁻ + H₂O.", "ωB97M-V": 1.0, "PBE0-D3(BJ)": -0.1, "r²SCAN-D4": -0.5, "CCSD(T)": 1.4}, {"member": "n = 2", "note": "[Si(C₆H₄O₂)(OH)₃]⁻ + C₆H₆O₂ ⇌ [Si(C₆H₄O₂)₂(OH)]⁻ + 2 H₂O.", "ωB97M-V": 2.9, "PBE0-D3(BJ)": 4.2, "r²SCAN-D4": 2.3, "CCSD(T)": 3.5}], "agreement": {"margin": 0.5, "all methods": {"on_each_member's_sign": {"agree": 1, "disagree": 0, "too_close_to_tell": 1}, "on_each_pair's_order": {"agree": 1, "disagree": 0}}, "PBE0-D3(BJ) against ωB97M-V": {"on_each_member's_sign": {"agree": 1, "disagree": 0, "too_close_to_tell": 1}, "on_each_pair's_order": {"agree": 1, "disagree": 0}, "mean_difference": 0.1, "mean_absolute_difference_as_percent_of_the_mean_size": 61.5, "mean_absolute_difference_in_changes_between_members_as_percent_of_their_mean_size": 126.3}, "r²SCAN-D4 against ωB97M-V": {"on_each_member's_sign": {"agree": 1, "disagree": 0, "too_close_to_tell": 1}, "on_each_pair's_order": {"agree": 1, "disagree": 0}, "mean_difference": -1.05, "mean_absolute_difference_as_percent_of_the_mean_size": 53.8, "mean_absolute_difference_in_changes_between_members_as_percent_of_their_mean_size": 47.4}, "CCSD(T) against ωB97M-V": {"on_each_member's_sign": {"agree": 2, "disagree": 0}, "on_each_pair's_order": {"agree": 1, "disagree": 0}, "mean_difference": 0.5, "mean_absolute_difference_as_percent_of_the_mean_size": 25.6, "mean_absolute_difference_in_changes_between_members_as_percent_of_their_mean_size": 10.5}}}, {"quantity": "log₁₀ K of exchange, with no outer waters", "methods_and_checks": ["Single points in def2-TZVPD and SMD water, with any CCSD(T) in a local approximation (DLPNO) and near its basis limit, on B3LYP-D4's structures and vibrations of the lowest forms that a learned potential proposed, at 25 °C. Each species' form was chosen by ωB97M-V, allowing for outer waters, and so needn't be its lowest without them, or in another method. We found too few measured constants of this sort to check it. As a rough guide, this is the check of our binding constants. Against 553 binding constants that were measured, or follow from measured constants, ωB97M-V's values with no outer waters were 9.3 powers of ten off on average (185% of their mean size), with a mean error of +9.3."], "members": [{"member": "n = 1", "note": "[SiO(OH)₃]⁻ + C₆H₆O₂ ⇌ [Si(C₆H₄O₂)(OH)₃]⁻ + H₂O.", "ωB97M-V": 5.9, "PBE0-D3(BJ)": 6.0, "r²SCAN-D4": 6.2, "LC-ωPBE-D3(BJ)": 6.3, "CCSD(T)": 6.3}, {"member": "n = 2", "note": "[Si(C₆H₄O₂)(OH)₃]⁻ + C₆H₆O₂ ⇌ [Si(C₆H₄O₂)₂(OH)]⁻ + 2 H₂O.", "ωB97M-V": 4.8, "PBE0-D3(BJ)": 4.8, "r²SCAN-D4": 4.2, "LC-ωPBE-D3(BJ)": 5.4, "CCSD(T)": 5.4}], "agreement": {"margin": 0.5, "all methods": {"on_each_member's_sign": {"agree": 2, "disagree": 0}, "on_each_pair's_order": {"agree": 1, "disagree": 0}}, "PBE0-D3(BJ) against ωB97M-V": {"on_each_member's_sign": {"agree": 2, "disagree": 0}, "on_each_pair's_order": {"agree": 1, "disagree": 0}, "mean_difference": 0.05, "mean_absolute_difference_as_percent_of_the_mean_size": 0.9, "mean_absolute_difference_in_changes_between_members_as_percent_of_their_mean_size": 9.1}, "r²SCAN-D4 against ωB97M-V": {"on_each_member's_sign": {"agree": 2, "disagree": 0}, "on_each_pair's_order": {"agree": 1, "disagree": 0}, "mean_difference": -0.15, "mean_absolute_difference_as_percent_of_the_mean_size": 8.4, "mean_absolute_difference_in_changes_between_members_as_percent_of_their_mean_size": 81.8}, "LC-ωPBE-D3(BJ) against ωB97M-V": {"on_each_member's_sign": {"agree": 2, "disagree": 0}, "on_each_pair's_order": {"agree": 1, "disagree": 0}, "mean_difference": 0.5, "mean_absolute_difference_as_percent_of_the_mean_size": 9.3, "mean_absolute_difference_in_changes_between_members_as_percent_of_their_mean_size": 18.2}, "CCSD(T) against ωB97M-V": {"on_each_member's_sign": {"agree": 2, "disagree": 0}, "on_each_pair's_order": {"agree": 1, "disagree": 0}, "mean_difference": 0.5, "mean_absolute_difference_as_percent_of_the_mean_size": 9.3, "mean_absolute_difference_in_changes_between_members_as_percent_of_their_mean_size": 18.2}}}, {"quantity": "the product's shortest bond from the centre to that ligand, in Å", "methods_and_checks": ["B3LYP-D4 in C-PCM water, with no outer waters. Each species' form was chosen by ωB97M-V, allowing for outer waters, and so needn't be its lowest without them, or in another method."], "members": [{"member": "n = 1", "note": "In [Si(C₆H₄O₂)(OH)₃]⁻.", "B3LYP-D4": 1.732}, {"member": "n = 2", "note": "In [Si(C₆H₄O₂)₂(OH)]⁻.", "B3LYP-D4": 1.718}]}]}